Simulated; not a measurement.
{"formula": "PmBr2Cl", "space_group": "Cmcm", "property": "effective masses", "method": {"name": "r²SCAN+rVV10 without spin–orbit coupling or phonons, as the bare bands' conductivity masses, averaged over each edge's carriers at 300 K", "program": "Our DFT code and BoltzTraP2 26.3.1", "known_error": "We have no test with 4f electrons in the core, and in our tests against HSE06 with spin–orbit coupling, r²SCAN's mean masses were 8% off for the electrons of 12 semiconductors and 13% off for the holes of nine, which were mostly too light."}, "notes": ["The layers lie in the ac plane.", "A carrier's mass is the harmonic mean over directions.", "The distance to the next band is the least at one k-point, among the states within 0.1 eV of the edge.", "Real 4f levels, which are left out, can lie within the gap, and then take the place of a band edge.", "Coordinates of k are in the reciprocal axes of the conventional cell.", "The remaining notes are on the crystal's structure and ground state.", "Pm is calculated as trivalent, with its 4f electrons held in the core, so their moment and levels are left out. Its PAW file is pslibrary's, regenerated with an added f projector that was set by agreement with VASP.", "The gap in r²SCAN+rVV10 is usually too narrow, but the 4f levels that are left out, above all Pr's and Tb's, can really lie inside a wide gap, and make the real one narrower still."], "values": {"electron_mass_mₑ": 1.3, "electron_masses_by_direction_mₑ": {"along b": 1.2, "along a": 1.2, "along c": 1.5}, "electron_mass_within_layers_mₑ": 1.4, "electron_density_of_states_mass_mₑ": 1.3, "effective_density_of_conduction_states_at_300_K_per_cm3": 3.8e+19, "conduction_bottom_at": "zone-boundary point k = (0, 1, 0)", "distance_to_the_next_conduction_band_eV": 0.18, "hole_mass_mₑ": 1.2, "hole_masses_by_direction_mₑ": {"along c": 0.54, "along b": 3.3, "along a": 4.2}, "hole_mass_within_layers_mₑ": 0.95, "hole_density_of_states_mass_mₑ": 2.0, "effective_density_of_valence_states_at_300_K_per_cm3": 7.3e+19, "valence_top_at": "Γ", "distance_to_the_next_valence_band_eV": 0.15}, "structure": {"cell": {"a": 4.009, "b": 12.466, "c": 9.059}, "sites": [["Pm", "4c", 0, 0.2412, 0.25], ["Br", "8f", 0, 0.141, 0.5641], ["Cl", "4c", 0, 0.5918, 0.25]], "relaxed_in": "r²SCAN+rVV10", "starting_structure": "a calculated one from the Alexandria database"}, "ground_state": {"method": "r²SCAN+rVV10", "program": "our DFT code", "energy_above_hull_meV_per_atom": 10, "magnetic_order_without_4f_moments": "none"}, "run_times": {"this_property": ["Our DFT code, r²SCAN+rVV10 single point with band energies, 2 runs (8 atoms, 48 k-points): 6 s (bands at 28 k-points) and 10 s (bands at 52 k-points) on 4 vCPUs (Intel Xeon).", "Our DFT code, r²SCAN+rVV10 single point with band energies, 4 runs (8 atoms, 48 k-points): from 6 s (bands at 254 k-points) to 13 s (bands at 320 k-points) on 16 vCPUs (Intel Xeon), summing to 38 s.", "BoltzTraP2, band interpolation and Boltzmann transport (8 atoms, 5 bands, 501 irreducible k-points): 16 s on 4 vCPUs (AMD EPYC).", "Together these used 12 vCPU-minutes."]}}